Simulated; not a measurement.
{"formula": "Ni2PdCu3", "space_group": "R-3m", "property": "orbital make-up of the electronic states", "method": {"name": "r²SCAN, with Löwdin's projections of the states", "program": "our DFT code", "known_error": "In our tests on 61 crystals, our DFT code and VASP agreed within 0.05 eV on a centre and 1 point on a share nine times in ten, but another choice of orbitals often changes a share by 10 to 60% of itself, and typically moves a centre by 0.1 eV, or by 0.3 for an early metal's d and 0.7 for a metal's p."}, "notes": ["Our DFT code projects the states on free atoms' orbitals, made orthogonal by Löwdin's method, and our own script averages over energy, so counts and shares are approximate.", "A shell's centre is the mean energy of the middle 80% of its filled states, over all its element's atoms, and its marks are the means around their 10% and 90% points. Its count includes its share of the bonds, so a formally empty shell has one too.", "Energies are from the Fermi level, and states are counted down to −12 eV. A shell may have gaps between its marks, so its centre is a mean and needn't be a level. Weight in a distant band can pull a mark far out, and the centre too.", "Densities of states are of both spins, and are converged to about 5%, except beside narrow peaks and in dips. Those at the Fermi level are averaged over about 0.1 eV, so beside a steep edge they take in its tail.", "The rest of the states lies in shells that aren't named, such as most elements' outer s, or in no orbital, as between the atoms. Most metals' empty p shells aren't projected on, so their neighbours' counts and shares take in part of that weight.", "The remaining notes are on the crystal's structure and ground state.", "r²SCAN can give a metal moments that are too large, or that the real one lacks, and can choose the wrong order."], "caution": "The crystal's structure or ground state is in some doubt; see the notes after the results.", "values": {"filled_shells": {"Ni 3d": {"electrons_per_atom": 8.8, "centre_eV": -1.8, "lower_mark_eV": -3.8, "upper_mark_eV": -0.5}, "Pd 4d": {"electrons_per_atom": 9.5, "centre_eV": -3.32, "lower_mark_eV": -5.2, "upper_mark_eV": -1.0}, "Cu 3d": {"electrons_per_atom": 9.8, "centre_eV": -2.69, "lower_mark_eV": -4.4, "upper_mark_eV": -1.2}}, "states_at_the_fermi_level_per_eV_per_atom": 0.69, "mean_states_per_eV_per_atom_in_ranges_from_the_fermi_level": {"−1.5 to 0 eV": 1.71, "−0.3 to 0 eV": 0.73, "0 to 0.3 eV": 0.65, "0 to 1.5 eV": 0.39}, "shares_at_the_fermi_level_percent": {"Ni 3d": 59, "Cu 3d": 12, "Pd 4d": 8, "the rest": 20}, "states_at_the_fermi_level_per_eV_per_atom_of_its_element": {"Ni 3d": 1.23, "Pd 4d": 0.35, "Cu 3d": 0.17}}, "structure": {"cell": {"a": 5.091, "c": 18.892}, "sites": [["Ni", "3a", 0, 0, 0], ["Ni", "9e", 0.5, 0, 0], ["Pd", "6c", 0, 0, 0.2219], ["Cu", "18h", 0.1651, 0.8349, 0.5583]], "relaxed_in": "r²SCAN", "starting_structure": "a calculated one from the Alexandria database"}, "ground_state": {"method": "r²SCAN", "program": "our DFT code", "energy_above_hull_meV_per_atom": 79, "magnetic_order": "ferromagnetic", "kind_of_order_is_decided_in_this_method": false}, "notes_on_the_results": {"notes": ["Within 1.5 eV of the Fermi level the density of states, per eV and atom and averaged over about 0.1 eV, is highest (2.82) at −0.90 eV. Within 1.5 eV of the Fermi level it is lowest (0.27) at the upper end of that range.", "The remaining notes are on the crystal's structure and ground state.", "The magnetic order is undecided, since the lowest states are too close to rank with confidence."]}, "run_times": {"this_property": ["Our DFT code, r²SCAN single point with density of states, 2 runs (12 atoms, 15×15×15 k-mesh for the density of states, spin-polarised): 99 s (8×8×8 k-mesh) and 4.4 min (13×13×13 k-mesh) on 16 vCPUs (Intel Xeon)."]}}